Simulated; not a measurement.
{"formula": "Y6Al2SiS14", "space_group": "P3", "property": "electronic permittivity and Born charges", "method": {"name": "HSE06 perturbation theory, with the ions held, on the structure from r²SCAN", "program": "dft", "known_error": "In our tests of HSE06 on 19 crystals without moments, the electronic permittivity was typically 2% from the measured one, and at worst 35% too low."}, "notes": ["The indices and the reflectance, at normal incidence, hold well below the gap and above the vibrations, and the polarisability is by Clausius and Mossotti's relation. A single permittivity is a mean over directions, and the single index and the reflectance follow from the mean electronic permittivity. The principal indices are listed lowest first, and the birefringence is their spread.", "Tensors have x along a and y in the plane of a and b, and a Born tensor is that of the atom at its site's listed position, with a row for each direction of the field. An element's sites are numbered in the structure's order.", "The structure's stability wasn't tested in HSE06.", "The remaining notes are on the crystal's structure and ground state.", "The gap in r²SCAN is typically 20 to 30% too narrow, by our tests."], "caution": "Some of these results are doubtful; see the notes after them.", "values": {"electronic_permittivity": 6.07, "refractive_index": 2.46, "principal_refractive_indices": [2.448, 2.471, 2.471], "birefringence": 0.023, "reflectance_below_the_gap": 0.178, "electronic_polarisability_Å3_per_formula_unit": 72.4, "electronic_permittivity_tensor": [[6.1, 0, 0], [0, 6.1, 0], [0, 0, 5.99]], "born_charges_e": [{"site": "Y1", "mean": 4.0, "tensor": [[3.55, 0.1, -0.18], [0.01, 4.64, 0.34], [-0.18, -0.16, 3.81]]}, {"site": "Y2", "mean": 3.88, "tensor": [[4.31, -0.48, -0.59], [-0.58, 3.86, 0.03], [-0.29, -0.06, 3.47]]}, {"site": "Al1", "mean": 2.63, "tensor": [[2.49, -0.11, 0], [0.11, 2.49, 0], [0, 0, 2.9]]}, {"site": "Al2", "mean": 2.98, "tensor": [[3.1, 0.01, 0], [-0.01, 3.1, 0], [0, 0, 2.76]]}, {"site": "Si", "mean": 2.87, "tensor": [[2.61, -0.1, 0], [0.1, 2.61, 0], [0, 0, 3.37]]}, {"site": "S1", "mean": -2.3, "tensor": [[-2.15, 0.07, 0], [-0.07, -2.15, 0], [0, 0, -2.59]]}, {"site": "S2", "mean": -2.09, "tensor": [[-1.79, 0.03, 0], [-0.03, -1.79, 0], [0, 0, -2.68]]}, {"site": "S3", "mean": -2.39, "tensor": [[-2.14, 0.29, 0.03], [0.36, -2.71, 0.1], [0.14, 0.15, -2.32]]}, {"site": "S4", "mean": -2.57, "tensor": [[-2.97, 0.09, -0.16], [0.22, -2.13, -0.69], [-0.06, -0.64, -2.62]]}, {"site": "S5", "mean": -2.26, "tensor": [[-2.18, 0.05, -0.02], [-0.02, -2.76, 0.26], [0.04, 0.3, -1.83]]}, {"site": "S6", "mean": -2.02, "tensor": [[-1.99, -0.1, 0.16], [-0.1, -2.31, -0.03], [0.04, -0.22, -1.76]]}]}, "structure": {"cell": {"a": 9.699, "c": 5.924}, "sites": [["Y", "3d", 0.1132, 0.2986, 0], ["Y", "3d", 0.4729, 0.4383, 0.513], ["Al", "1a", 0, 0, 0.5845], ["Al", "1b", "1/3", "2/3", 0.6898], ["Si", "1c", "2/3", "1/3", 0.0895], ["S", "1a", 0, 0, 0.2114], ["S", "1c", "2/3", "1/3", 0.7319], ["S", "3d", 0.0981, 0.5684, 0.9243], ["S", "3d", 0.1862, 0.4243, 0.4586], ["S", "3d", 0.2417, 0.146, 0.7403], ["S", "3d", 0.4373, 0.1893, 0.2344]], "relaxed_in": "r²SCAN", "starting_structure": "a calculated one from the Materials Project"}, "ground_state": {"method": "r²SCAN", "program": "dft", "energy_above_hull_meV_per_atom": 5, "magnetic_order": "none"}, "notes_on_the_results": {"notes": ["Those differ slightly, which adds to the error of any difference between the runs, and can by itself fail a check.", "The field's k-mesh was a little too coarse. So HSE06's response is corrected by two thirds of the change that r²SCAN shows from that mesh to a converged one, since HSE06's electronic permittivity changed by about that share in our tests. Uncorrected, the mean electronic permittivity is 5.91."]}, "run_times": {"this_property": ["HSE06 single point (23 atoms, 9 k-points): 18 s on 16 vCPUs (AMD EPYC).", "HSE06 DFPT permittivity and Born charges with their ground state (23 atoms, 9 k-points): 9.1 min on 32 vCPUs (AMD EPYC).", "r²SCAN DFPT permittivity and Born charges with their ground state (23 atoms, 9 k-points): 39 s on 16 vCPUs (AMD EPYC).", "r²SCAN DFPT permittivity and Born charges with their ground state (23 atoms, 24 k-points, further k-points of its own for the field's response): 22 s on 16 vCPUs (AMD EPYC).", "Together these used 5.2 vCPU-hours."]}}